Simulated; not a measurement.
{"formula": "MgP4O11", "space_group": "Cmce", "property": "spin–orbit splittings at the band edges", "method": {"name": "r²SCAN with spin–orbit coupling", "program": "dft", "known_error": "In our tests on 11 semiconductors with no atom heavier than tellurium, r²SCAN's split-off energies were typically 5% under the measured ones (in Carrier and Wei, arXiv:cond-mat/0403409), while its gaps are usually too narrow, and its spin splittings have had only one test against measurement (Sakano et al., arXiv:1205.3005)."}, "notes": ["The bands, and so the gap, were made self-consistent with spin–orbit coupling, with no atom moved.", "The crystal has an inversion, which with time reversal keeps every level twofold, so no band's spins are split.", "The remaining notes are on the crystal's structure and ground state.", "The gap in r²SCAN is typically 20 to 30% too narrow, by our tests."], "values": {"r²SCAN_gap_without_the_coupling_eV": 6.12, "r²SCAN_gap_with_the_coupling_eV": 6.12, "valence_top_at": "Γ", "conduction_bottom_at": "Γ", "valence_spin_splitting_meV": 0, "valence_spin_splitting_coefficient_α_eV_Å": 0, "conduction_spin_splitting_meV": 0, "conduction_spin_splitting_coefficient_α_eV_Å": 0}, "structure": {"cell": {"a": 12.464, "b": 11.141, "c": 12.341}, "sites": [["Mg", "8f", 0, 0.2355, 0.031], ["P", "8d", 0.1675, 0, 0], ["P", "8f", 0, 0.1047, 0.2865], ["P", "16g", 0.1756, 0.0674, 0.6589], ["O", "8e", 0.25, 0.3739, 0.25], ["O", "8f", 0, 0.1548, 0.3967], ["O", "8f", 0, 0.178, 0.1882], ["O", "16g", 0.0992, 0.0114, 0.2714], ["O", "16g", 0.1129, 0.1146, 0.9782], ["O", "16g", 0.1257, 0.1564, 0.589], ["O", "16g", 0.2482, 0.0261, 0.4012]], "relaxed_in": "r²SCAN", "starting_structure": "a calculated one from the Open Quantum Materials Database"}, "ground_state": {"method": "r²SCAN", "program": "dft", "energy_above_hull_meV_per_atom": 0, "magnetic_order": "none"}, "notes_on_the_results": {"notes": ["Without the coupling, neither edge is a threefold level that lies clear of the other bands, so no split-off energy is given."]}, "run_times": {"this_property": ["r²SCAN+SOC single point with band energies (64 atoms, 16 k-points, with a search for the band edges over many further k-points): 71 s on 16 vCPUs (Intel Xeon)."]}}